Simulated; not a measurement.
{"formula": "TiFe4Si3", "space_group": "P4/mmm", "property": "spin–orbit splittings at the band edges", "method": {"name": "r²SCAN with spin–orbit coupling", "program": "dft", "known_error": "In our tests on 11 semiconductors with no atom heavier than tellurium, r²SCAN's split-off energies were typically 5% under the measured ones (in Carrier and Wei, arXiv:cond-mat/0403409), while its gaps are usually too narrow, and its spin splittings have had only one test against measurement (Sakano et al., arXiv:1205.3005)."}, "notes": ["The bands, and so the gap, were made self-consistent with spin–orbit coupling, with no atom moved.", "The crystal has an inversion, which with time reversal keeps every level twofold, so no band's spins are split.", "The remaining notes are on the crystal's structure and ground state.", "In an intermetallic compound, boride, carbide or silicide of a transition metal, the gap in r²SCAN can be too wide as well as too narrow."], "values": {"r²SCAN_gap_without_the_coupling_eV": 0.17, "r²SCAN_gap_with_the_coupling_eV": 0.15, "valence_top_at": "Z", "conduction_bottom_at": "Γ", "valence_spin_splitting_meV": 0, "valence_spin_splitting_coefficient_α_eV_Å": 0, "conduction_spin_splitting_meV": 0, "conduction_spin_splitting_coefficient_α_eV_Å": 0}, "structure": {"cell": {"a": 3.924, "c": 5.552}, "sites": [["Ti", "1a", 0, 0, 0], ["Fe", "4i", 0, 0.5, 0.2594], ["Si", "1b", 0, 0, 0.5], ["Si", "1c", 0.5, 0.5, 0], ["Si", "1d", 0.5, 0.5, 0.5]], "relaxed_in": "r²SCAN", "starting_structure": "a guess, made by putting other elements into another crystal's structure, and relaxing or resizing it with learned potentials"}, "ground_state": {"method": "r²SCAN", "program": "dft", "energy_above_hull_meV_per_atom": 0, "magnetic_order": "none"}, "notes_on_the_results": {"notes": ["Without the coupling, the conduction edge at Γ has three levels within 79 meV. With it, the second pair of levels there lies 56 meV higher than the first, and the third 78 meV higher. The closest fit to one threefold level has a split-off energy of under 1 meV. That doesn't count as a value, since unrelated levels can fit so small an energy by chance.", "Without the coupling, the valence edge isn't a threefold level that lies clear of the other bands, so it gets no split-off energy."]}, "run_times": {"this_property": ["r²SCAN+SOC single point with band energies (8 atoms, 245 k-points, with a search for the band edges over many further k-points): 10 s on 16 vCPUs (AMD EPYC)."]}}